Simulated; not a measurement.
{"formula": "Rb3BS3", "space_group": "P2_1/c", "property": "Bader charges", "method": {"name": "r²SCAN+rVV10, with Bader's analysis of the density", "program": "our DFT code", "known_error": "In our tests on over 100 crystals, our DFT code's and VASP's mean charges of an element differed by 0.01 e in the median, and by about 0.3 e at most, in perchlorates, where our DFT code's match a calculation with all the electrons."}, "notes": ["A Bader charge is not an oxidation state: in a salt it's usually smaller, and in an alloy it also counts how the atoms share the space.", "Our own script averages the atoms' charges, and gives any maximum of the density on a bond between two like atoms of a non-metal or metalloid to those atoms.", "The remaining notes are on the crystal's structure and ground state.", "The gap in r²SCAN+rVV10 is typically 20 to 30% too narrow, by our tests."], "caution": "The crystal's structure or ground state is in some doubt; see the notes after the results.", "values": {"mean_charges_e": {"Rb": 0.81, "B": 1.69, "S": -1.37}, "mean_basin_volumes_Å3": {"Rb": 28.6, "B": 4.6, "S": 36.9}}, "structure": {"cell": {"a": 10.107, "b": 6.345, "c": 13.029, "beta": 103.33}, "sites": [["Rb", "4e", 0.0364, 0.222, 0.3588], ["Rb", "4e", 0.2574, 0.6494, 0.4931], ["Rb", "4e", 0.4009, 0.0619, 0.2996], ["B", "4e", 0.2331, 0.1199, 0.6274], ["S", "4e", 0.0827, 0.2136, 0.1179], ["S", "4e", 0.2814, 0.5735, 0.2349], ["S", "4e", 0.3409, 0.1536, 0.5334]], "relaxed_in": "r²SCAN+rVV10", "starting_structure": "a measured one from the Crystallography Open Database"}, "ground_state": {"method": "r²SCAN+rVV10", "program": "our DFT code", "energy_above_hull_meV_per_atom": 0, "magnetic_order": "none"}, "notes_on_the_results": {"notes": ["The remaining notes are on the crystal's structure and ground state.", "Learned potentials relaxed some other structures of this formula and put them higher, and DFT didn't calculate them, so one may still be lower."]}, "run_times": {"this_property": ["Our DFT code, r²SCAN+rVV10 single point with Bader charges (28 atoms, 50 k-points): 24 s on 16 vCPUs (AMD EPYC)."]}}